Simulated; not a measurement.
{"formula": "Mg3ZnO4", "space_group": "Pmmm", "property": "point defect", "of": {"defect": "Cl on O's site", "site": ["O", "2s", 0.5, 0, 0.2447]}, "method": {"name": "HSE06 supercell at one k-point, with the atoms held where r²SCAN left them after a search in PBEsol, and corrected for its size", "program": "VASP 6.6.1, with our DFT code for the band gap and the permittivities, and pydefect 0.10.1 for the correction"}, "notes": ["Charges from +1 to −1 were calculated, in a supercell of 96 atoms whose images lie 10.3 Å apart. There, at one mean-value k-point, away from Γ, VASP relaxed twelve defect structures with PBEsol, and then, with r²SCAN, the best at each charge that the defect held. A relaxation stops, often at its first step in the second functional, once it is predicted to gain under 4 meV more in the first or 8 meV in the second, and that gain is counted. One that runs out of steps may have up to 50 meV left. The size correction (after Kumagai and Oba) uses a static permittivity of 11.9 to 13.0 by axis. Of three sites it is on the one that is lowest at a charge of +1, by 0.11 and 0.26 eV in PBEsol. Its other charges were started only there, and on another site its levels may differ.", "Only the nearest neighbours are listed, so longer bonds may be left out.", "The remaining notes are on the crystal's structure and ground state.", "The gap in r²SCAN is typically 20 to 30% too narrow, by our tests."], "caution": "Some of these results are doubtful; see the notes after them.", "values": {"host_band_gap_eV": 4.88, "stable_charges": [1, 0], "transition_levels": [{"charges": "+1/0", "above_valence_band_eV": 4.85, "below_conduction_band_eV": 0.03, "kind": "shallow donor"}]}, "structure": {"cell": {"a": 2.988, "b": 4.219, "c": 5.968}, "sites": [["Mg", "1a", 0, 0, 0], ["Mg", "2t", 0.5, 0.5, 0.2501], ["Zn", "1c", 0, 0, 0.5], ["O", "1e", 0, 0.5, 0], ["O", "1g", 0, 0.5, 0.5], ["O", "2s", 0.5, 0, 0.2447]], "relaxed_in": "r²SCAN", "starting_structure": "a calculated one from the Alexandria database"}, "ground_state": {"method": "r²SCAN", "program": "our DFT code", "energy_above_hull_meV_per_atom": 23, "magnetic_order": "none"}, "notes_on_the_results": {"notes": ["VASP then ran HSE06 on two of the defect's structures and on the perfect cell, with the atoms held. Those are the states that were stable in r²SCAN or might become so, and the hybrid hasn't tested any other charge. The valence-band top is the perfect cell's highest level, moved by r²SCAN's step from its k-point to the true top, and the gap of 4.9 eV is HSE06's by our DFT code.", "As the Fermi level rises through the gap, the defect's charge goes from +1 to 0. (+1/0) is shallow: no deeper state of its electron was found, and a hydrogen-like model with a calculated band mass of 0.34 free-electron masses binds it by roughly 0.03 eV. No negative state was found to be stable in the gap.", "Counting from the valence-band top, the study from r²SCAN's energies, in the same gap, has (+1/0) shallow, about 0.03 eV from the conduction-band bottom by a hydrogen-like model.", "At a charge of +1, it has 4 Mg at 2.34 Å and 2 Zn at 2.33 Å, where O had 4 Mg at 2.10 Å and 2 Zn at 2.13 Å.", "In HSE06 some of the charge is in a band at a charge of 0, so that state is left out.", "At a charge of −1 the extra electrons spread widely from each of the search's usual starting structures that settled in PBEsol, whose conduction band lies too low. So four distorted starting structures were relaxed again at a k-point where that band lies 1.02 eV higher. None gave a settled structure with those electrons localised in the gap. A DX centre isn't ruled out.", "These further numbers aren't settled. A state at a charge of 0 isn't counted, since some of the charge is in a band. If it is counted, then by HSE06's own states, at +1 and 0, (+1/0) lies 0.27 eV inside the conduction band. The energy of so spread an electron depends on the cell. At its one k-point, the perfect crystal's lowest empty level lies 0.56 eV above the conduction-band bottom, and the electron gains up to 0.14 eV by exchange with itself.", "A shallow level's depth isn't the hybrid's own, since the model takes its mass and permittivity from the study in r²SCAN. HSE06 often makes so wide a gap too narrow, by a few tenths of an eV or, in the widest, by over 2 eV, so levels may lie further from one edge or both than is given, and one just inside the true gap may be missed.", "Another form of this crystal is 1 meV per atom lower, so this one may be unstable to a distortion that this supercell can't hold."], "on_the_method": {"known_error": "Twenty donors' levels were 0.13 eV from measured ones on average, but the eight deeper than 0.1 eV were 0.3 off and the worst 1.2."}}, "run_times": {"this_property": ["Our DFT code, r²SCAN single point (8 atoms, 120 k-points): 6 s on 4 vCPUs (AMD EPYC).", "Our DFT code, HSE06 single point with band energies (8 atoms, 108 k-points, bands at 4 k-points): 30 s on 16 vCPUs (AMD EPYC).", "Our DFT code, r²SCAN single point with band energies (8 atoms, 256 k-points, bands at 4 k-points): 6 s on 4 vCPUs (AMD EPYC).", "Our DFT code, r²SCAN DFPT Γ-point phonons, permittivity and Born charges with their ground state (8 atoms, 120 k-points, further k-points of its own for the field's response): 13 s on 16 vCPUs (AMD EPYC).", "pydefect, finite-size charge corrections, 13 runs: 2 to 3 s each on 4 vCPUs, summing to 27 s.", "Its runs, timed or not, include those on the perfect crystal, and the semilocal search for the defect's structures."]}}